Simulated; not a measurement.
{"formula": "Ba2WO5", "space_group": "Pnma", "property": "lattice thermal conductivity", "of": {"temperature_K": 600}, "method": {"name": "the phonons' Boltzmann equation with three-phonon, four-phonon and isotope scattering, and wave-like tunnelling between branches, on forces from r²SCAN", "program": "The DFT code, phono3py 4.13 and FourPhonon 1.3, with our own scripts for the force constants", "known_error": "In our tests near 300 K, some in PBEsol, crystals that were too anharmonic for this method or had imaginary modes came out at 0.3 to 4 times the measured value."}, "notes": ["The crystal is taken as perfectly ordered, and any mixing of its elements on one kind of site, as in a solid solution, would usually lower the conductivity, and greatly if their masses differ widely.", "Wavevectors q are in the reciprocal axes of the conventional cell.", "The values leave out spin–orbit coupling.", "The remaining notes are on the crystal's structure and ground state.", "In a wide-gap oxide of Ti, V, Nb, Ta, Mo or W, the gap in r²SCAN is typically 0 to 15% below the measured edge of absorption, by our tests."], "caution": "Some of these results are doubtful; see the notes after them.", "structure": {"cell": {"a": 7.422, "b": 5.736, "c": 11.533}, "sites": [["Ba", "4c", 0.0218, 0.25, 0.2144], ["Ba", "4c", 0.3229, 0.25, 0.9157], ["W", "4c", 0.322, 0.25, 0.5657], ["O", "4a", 0, 0, 0], ["O", "4c", 0.225, 0.25, 0.4092], ["O", "4c", 0.4734, 0.25, 0.6947], ["O", "8d", 0.1768, 0.0104, 0.6143]], "relaxed_in": "r²SCAN", "starting_structure": "a calculated one from the Materials Project"}, "values": {"conductivity_W_per_m_K": null}, "ground_state": {"method": "r²SCAN", "program": "dft", "energy_above_hull_meV_per_atom": 0, "magnetic_order": "none"}, "notes_on_the_results": {"notes": ["The conductivity isn't settled, since at 600 K the calculated widths of its phonons are on average 9.6% of their frequencies, and we trust this perturbation theory only up to 8%. The fitted force constants give no imaginary phonon.", "The solution itself came to 1.11 W/(m K), as a mean over directions. That and the figures below may be far off, and count as no values. In our tests, crystals that were too anharmonic mostly came out at 0.4 to 0.9 times their measured conductivities, but CuI at 4 times. The force constants were fitted to the forces in 46 randomly displaced supercells, with Born charges found by perturbation theory with r²SCAN.", "By direction, the solution came to 0.89 W/(m K) along a, 1.61 along b and 0.83 along c.", "The heat capacity is 2.53 MJ/(m³ K). In displacements as large as classical thermal motion's, the cubic forces are 23% of the harmonic ones. The strongest bonds set that figure, which says little of a loosely held atom. Over all the modes, most of which carry little heat, the phonons' widths are on average 9.6% of their frequencies. Four-phonon collisions make 17% of the scattering of those that carry the heat.", "Half of the heat is carried by phonons below 59 cm⁻¹, and nine tenths below 393, in a spectrum that reaches 844 and whose widest gap runs from 460 to 518. Half is carried by free paths of over 1.8 nm, in modes that hold 1.7% of the heat capacity. Half is carried by phonons that are faster than 2.1 km/s, and half by those that live longer than 1.3 ps. These medians follow whichever modes still carry the heat, so more scattering can raise them.", "By frequency, in steps of 100 cm⁻¹ from zero, the shares of the heat are 67, 9, 6, 9, 3 and 2%, with 4% above 600. By branch, counted from the lowest at each wavevector, the first 6 carry 16, 17, 7, 4, 5 and 3%, and the other 90 together 48%.", "These are the 8 modes with the largest shares of the heat on this mesh of 147 wavevectors, each with its number of equivalent wavevectors, its frequency, speed and lifetime, and their joint share: branch 5 at q = (0, 0, 1/3), ×2, 44 cm⁻¹, 3.8 km/s, 3.3 ps, 2.6%; branch 1 at q = (1/7, 1/7, 0), ×4, 26 cm⁻¹, 2.5 km/s, 5.8 ps, 2.6%; branch 2 at q = (1/7, 0, 0), ×2, 16 cm⁻¹, 2.5 km/s, 13 ps, 2.5%; branch 1 at q = (0, 1/7, 0), ×2, 18 cm⁻¹, 2.4 km/s, 9.6 ps, 2.4%; branch 3 at q = (1/7, 0, 0), ×2, 28 cm⁻¹, 4.2 km/s, 4.3 ps, 2.2%; branch 2 at q = (0, 1/7, 0), ×2, 21 cm⁻¹, 2.6 km/s, 7.6 ps, 2.2%; branch 2 at q = (0, 0, 1/3), ×2, 24 cm⁻¹, 2.2 km/s, 7.2 ps, 2.0%; branch 7 at q = (1/7, 1/7, 1/3), ×8, 62 cm⁻¹, 2.8 km/s, 1.8 ps, 2.0%. The modes nearest Γ also stand for the longer waves that the mesh misses, so their shares, and those of the lowest frequencies, depend on the mesh. The four-phonon rates are sampled at random, so the lifetime and share of a mode that is scattered mostly that way can be far off.", "It would be 10% higher without four-phonon scattering, the same with one isotope of each element, and the same by relaxation times, which treat every collision as resisting the flow. Tunnelling between modes gives 56% of it, or 0.62 W/(m K), which is left out of the shares of the heat above. Tunnelling isn't calculated again for any figure in grains, with one isotope or without four-phonon scattering. Our own correction for the longest sound waves, which phono3py's mesh samples poorly, gives 6% of the conductivity. In grains of 100 nm, whose walls scatter every phonon, it is 1.08 W/(m K), or 97% as much.", "At 600 K its phonons are strongly damped. Heat then also shifts their frequencies, which is left out, and can change the value by a third or more.", "A separate calculation of its harmonic spectrum, by frozen waves, found no imaginary mode at its own wavevectors."]}, "run_times": {"this_property": ["Drawing of randomly displaced supercells: 2 s on 4 vCPUs (AMD EPYC).", "r²SCAN single point, 50 runs: from 7 s (96 atoms, 2 k-points) to 59 s (160 atoms, 6 k-points) on 16 vCPUs (AMD EPYC), summing to 18 min.", "r²SCAN DFPT permittivity and Born charges with their ground state (32 atoms, 16 k-points, 16-point k-mesh for the density and further k-points of its own for the field's response): 25 s on 16 vCPUs (AMD EPYC).", "phono3py and FourPhonon, phonon Boltzmann transport with three-phonon scattering and randomly sampled four-phonon processes, after a fit of force constants to given forces (32 atoms, 147 three-phonon q-points): 6.8 min on 16 vCPUs (AMD EPYC).", "Together these used 6.6 vCPU-hours."]}}